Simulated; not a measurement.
{"title": "Diffusion of K through HfN, by Hf vacancies", "series": ["Guests in HfN, on the Hf site", "K in conducting nitrides, on a metal's site"], "method": "Plane-wave PAW DFT in our DFT code, in a neutral periodic cell of the ideal crystal, of fixed size, at 0 K, with no zero-point energy or spin–orbit coupling. The learned potential PET-OMat-S 1.0 proposed starting structures, and gives none of the values. r²SCAN relaxed them with quicker settings: a 2×2×2 k-mesh, a smearing of 0.2 eV, coarser grids, larger cores for a host's late metals, and plane waves that fade out around 390 eV. r²SCAN's energies are single points at those structures, on a 6×6×6 mesh (interpolated from a coarser one) with that cutoff at 510 eV and a search for lower electronic and magnetic states, and are extrapolated from a smearing of 0.1 eV to none. PBEsol, RPBE and optB86b-vdW gave single points on the coarse mesh, with spin only where r²SCAN has moments and with those structures stretched to each one's own lattice, and take r²SCAN's correction for the mesh.", "search": "The potential found 4 forms and tried 26 paths between them. r²SCAN then made 5 relaxations, screened the saddles that could matter by single points, and made 3 climbing-image elastic bands, from bent starts. No saddle's vibrations were calculated. The search allows one vacancy, within 5.8 Å of the guest, and at most one host atom on a wrong site, so it leaves out clusters of vacancies. This is diffusion through the perfect lattice, while in a real film grain boundaries are often much faster.", "definitions": "The migration barrier is the highest saddle of the lowest path found on which the guest can travel without end, over the defect's lowest form. The pair has to travel as a whole, so the vacancy must also get round the guest, or leave it and come back. A binding energy is positive where the two attract. The activation energies are the highest saddle over the lone guest on its site, with and without the cost of making the vacancy, and hold at low temperature while few guests are paired. But where a vacancy costs less than the binding energy, most guests on these sites are paired in equilibrium, so the one with equilibrium vacancies counts from the pair, and equals the migration barrier. Clusters aren't allowed for. A guest that prefers another sort of site has to pay that difference too. A removed host atom goes to a reservoir at either of two limits. Each is where the host meets that pure element (hexagonal close-packed Hf; N₂ gas) or, if that comes first, where the other element's vacancies cost nothing. Each method has its own limits, which are named as in r²SCAN. These are outer bounds, which ignore antisites, the host's other compounds and any that the guest would form. A relaxation volume is by how much the defect would swell a free crystal, and directions are on the conventional cell's three axes.", "known_errors": "Against measurements, the main method's activation energies with equilibrium vacancies, taken at a pure element's chemical potential or midway between the two and not at these records' narrower limits, were 51% off on average (2.25 eV, and at worst 101% too high, for Mo in MoSi₂) for 10 cases in TiC, ZrC, NbC, NiAl, MoSi₂, TiSi₂, CoSi₂ and TiN, and 9 were too high. That misses our mark for the values. The other functionals erred alike. The cell's size and the search's limits explain a part. The rest, which wasn't tested, is probably that real samples are off stoichiometry, and diffuse by clusters of defects or along boundaries. So diffusion in a real film may be many decades faster. The barrier wasn't checked apart from the other terms. In tests, a final mesh 1.6 times as dense moved 9 barriers by 0.01 eV on average (0.4% of their size, and 0.03 eV at most), and 21 vacancies' formation energies by 0.03 eV on average (1.4% of their size, and 0.13 eV at most). Cells of twice the size moved 14 barriers by 0.09 eV on average (3.0% of their size, and 0.39 eV at most), and 12 vacancies' formation energies by 0.07 eV on average (2.3% of their size, and 0.29 eV at most). VASP in our DFT code's place moved 7 barriers by 0.01 eV on average (0.3% of their size, and 0.02 eV at most), and 4 vacancies' formation energies by 0.01 eV on average (0.3% of their size, and 0.02 eV at most). The search can miss a lower path or form. Of 53 routes that a test searched again, twice as hard and with other potentials, 4 ended with a saddle or a resting form over 0.1 eV lower, and 2 with one that much higher, by up to 23% of the barrier. Binding energies are less sure in proportion. The denser mesh moved 7 of them by 0.03 eV on average (9% of their size, and 0.06 eV at most), and the larger cells moved 10 by 0.04 eV (10%, and 0.14 eV at most).", "host": {"name": "HfN", "structure": "rock salt", "space_group": "Fm-3m (225)", "r²SCAN lattice constants, Å": [4.526, 4.526, 4.526], "r²SCAN bulk modulus, GPa": 282, "supercell": "128 sites, at least 12.8 Å from their images", "formation energy, eV per atom": {"r²SCAN": -1.88, "PBEsol": -1.88, "RPBE": -1.46, "optB86b-vdW": -1.88}, "r²SCAN mean Bader charges, e": {"Hf": 2.02, "N": -2.02}, "r²SCAN chemical potentials, in eV from the pure elements'": {"Hf-rich (where N vacancies cost nothing)": {"Hf": -0.43, "N": -3.33}, "N-rich (where Hf vacancies cost nothing)": {"Hf": -1.31, "N": -2.44}}}, "values": {"migration barrier, eV": {"r²SCAN": 4.45, "PBEsol": 4.53, "RPBE": 4.2, "optB86b-vdW": 4.46}, "vacancy's formation energy, eV": {"against pure Hf": {"r²SCAN": 1.31, "PBEsol": 2.24, "RPBE": 1.14, "optB86b-vdW": 1.97}, "Hf-rich (where N vacancies cost nothing)": {"r²SCAN": 0.89, "PBEsol": 1.9, "RPBE": 0.77, "optB86b-vdW": 1.66}, "N-rich (where Hf vacancies cost nothing)": {"r²SCAN": 0.0, "PBEsol": 0.0, "RPBE": 0.0, "optB86b-vdW": 0.0}}, "activation energy with equilibrium vacancies, eV": {"Hf-rich (where N vacancies cost nothing)": {"r²SCAN": 5.33, "PBEsol": 6.4, "RPBE": 4.93, "optB86b-vdW": 6.1}, "N-rich (where Hf vacancies cost nothing)": {"r²SCAN": 4.45, "PBEsol": 4.53, "RPBE": 4.2, "optB86b-vdW": 4.46}}, "binding energy of the lowest pair, eV": {"r²SCAN": 0.0, "PBEsol": 0.03, "RPBE": 0.03, "optB86b-vdW": 0.03}, "activation energy at a fixed concentration of vacancies, eV": {"r²SCAN": 4.44, "PBEsol": 4.5, "RPBE": 4.17, "optB86b-vdW": 4.44}, "r²SCAN binding energy of a pair 5.54 Å apart, eV": 0.0, "the path's highest hop that moves the guest": {"in which": "the guest moves 3.01 Å", "its top over the lowest pair, eV": {"r²SCAN": 2.87, "PBEsol": 2.87, "RPBE": 2.59, "optB86b-vdW": 2.86}}, "directions": "That barrier is for travel in all three dimensions.", "agreement": "r²SCAN, PBEsol, RPBE and optB86b-vdW put the migration barrier from 4.20 to 4.53 eV, a spread of 7% of r²SCAN's value."}, "rates": {"about": "Each is log₁₀ of a rate in s⁻¹, as ν exp(−E/kT) with that functional's energy. ν is 3.5 THz, the frequency in a sine-shaped well of the limiting hop's r²SCAN height, length and mass. That leaves out the entropy and the number of equivalent hops, which can add two or more decades, and an error of 0.1 eV is 0.75 decades at 400 °C.", "one pair's passages over the highest saddle": {"100 °C": {"r²SCAN": -47.5, "PBEsol": -48.7, "RPBE": -44.2, "optB86b-vdW": -47.7}, "400 °C": {"r²SCAN": -20.7, "PBEsol": -21.4, "RPBE": -18.9, "optB86b-vdW": -20.9}, "800 °C": {"r²SCAN": -8.3, "PBEsol": -8.7, "RPBE": -7.2, "optB86b-vdW": -8.4}}}, "the lowest form, in r²SCAN": {"form": "The guest is on a site of Hf, 0.01 Å from its centre. Empty site: Hf (5.5 Å from the guest).", "guest's nearest atoms' distances, Å": {"N": [2.42, 2.42, 2.42, 2.43, 2.43, 2.43]}, "guest's Bader charge, e": 0.6, "guest's Bader volume, Å³": 12.1, "guest's moment, μB": 0.0, "relaxation volume, Å³": 3.9, "atoms around the guest (x y z from it, Å)": "N 0.01 0.01 2.42; N 2.42 0.00 0.00; N 0.00 2.42 0.01; N 0.00 -2.43 -0.01; N -2.43 0.00 -0.01; N -0.01 -0.01 -2.43; Hf 2.25 2.25 -0.06; Hf -2.25 0.01 2.25; Hf 0.01 -2.25 2.26; Hf -2.25 2.25 -0.01; Hf 2.25 -2.25 -0.01; Hf 0.00 2.25 -2.26; Hf 2.25 0.00 -2.26; Hf -2.26 -2.26 -0.01; Hf -2.26 0.00 -2.27; Hf 0.00 -2.26 -2.27; Hf 0.05 2.26 2.30; Hf 2.26 0.05 2.30"}, "the highest saddle, in r²SCAN": {"on a hop in which": "an atom of Hf moves 3.05 Å", "that atom's nearest atoms' distances, Å": {"N": [1.99, 2.0, 2.23, 2.31], "K": [2.47]}, "guest's nearest atoms' distances, Å": {"N": [2.34, 2.35, 2.36, 2.45, 2.47, 2.59], "Hf": [2.47]}, "guest's Bader charge, e": 0.56, "guest's Bader volume, Å³": 11.7, "guest's moment, μB": 0.0, "relaxation volume, Å³": 10.0, "atoms around the guest (x y z from it, Å)": "N -0.11 -2.33 0.10; N 2.35 0.12 0.10; N -0.10 0.12 -2.35; N -0.23 0.20 2.44; Hf -1.24 1.81 1.13; N -2.46 0.18 0.21; N 0.11 2.59 -0.11; Hf -0.11 -2.15 -2.17; Hf 2.17 -2.16 0.10; Hf 2.17 0.11 -2.18; Hf 2.10 0.17 2.35; Hf -2.35 0.17 -2.11; Hf -0.11 -2.16 2.36; Hf -2.37 -2.17 0.10; Hf 2.22 2.38 0.12; Hf -0.12 2.38 -2.22"}, "path": {"about": "Energies here are r²SCAN's with the quicker settings, over form A, which is the lowest with the final ones. These hops can be repeated without end, and each round advances the guest by 1.6 Å along [1 -1 0] on average.", "forms": {"A": {"energy, eV": 0.0, "form": "The guest is on a site of Hf, 0.01 Å from its centre. Empty site: Hf (5.5 Å from the guest)."}, "B": {"energy, eV": 0.32, "form": "The guest is on a site of Hf, 0.1 Å from its centre. Empty site: Hf (3.1 Å from the guest)."}}, "hops": [{"from": "B", "to": "B", "in which": "an atom of Hf moves 3.05 Å", "top, eV": 4.43}, {"from": "B", "to": "B", "in which": "the guest moves 3.01 Å", "top, eV": 2.89}]}, "run_times": ["r²SCAN relaxation of the perfect supercell, in our DFT code (128 atoms): 129 s on 16 vCPUs (AMD EPYC).", "r²SCAN single points at the full cutoff, on the fine mesh with a search for lower electronic states, and on the coarse mesh, in our DFT code, 5 runs (127 to 128 atoms): 48 to 62 s each on one H100.", "single points in PBEsol, RPBE, optB86b-vdW, in our DFT code, 2 runs (127 to 128 atoms): 206 to 272 s each on 8 vCPUs (AMD EPYC).", "relaxations of a reference crystal or molecule in each functional, in our DFT code, 8 runs (2 atoms): 7 to 22 s each on 8 vCPUs (AMD EPYC).", "a search for forms and paths with the learned potential PET-OMat-S 1.0, which only proposes structures (127 atoms): 275 s on 8 vCPUs (Intel Xeon).", "a stretch of the search for the lowest path, which is many r²SCAN relaxations and elastic bands, in our DFT code (127 atoms): 81 s on one H100.", "single points in PBEsol, RPBE, optB86b-vdW, in our DFT code, 2 runs (127 to 128 atoms): 20 to 48 s each on one H100.", "a search for single sites' forms with the learned potential PET-OMat-S 1.0, which only proposes structures, 2 runs (127 to 128 atoms): 37 to 274 s each on 4 vCPUs (AMD EPYC, Intel Xeon).", "r²SCAN relaxations of one site, in our DFT code, 2 runs (127 to 128 atoms): 121 to 179 s each on 8 vCPUs (AMD EPYC, Intel Xeon 6975P-C).", "r²SCAN single points at the full cutoff, on the fine mesh with a search for lower electronic states, and on the coarse mesh, in our DFT code (127 atoms): 830 s on 32 vCPUs (Intel Xeon)."]}